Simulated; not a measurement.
{"formula": "Ba2Sr8Pd", "space_group": "P-1", "property": "electric field gradients and quadrupole couplings", "method": {"name": "r²SCAN", "program": "dft", "known_error": "In our tests on 74 crystals, none a known magnet or with a U, 83 quadrupole couplings lay typically 10% from the measured ones, but small ones can be far off, and in four salts with nearly degenerate d orbitals Fe's Mössbauer splittings were mostly 1.6 to 3 times too large."}, "notes": ["The remaining notes are on the crystal's structure and ground state.", "r²SCAN can give a metal moments that are too large, or that the real one lacks, and can choose the wrong order."], "caution": "Some of these results are doubtful; see the notes after them.", "values": {"sites": null}, "structure": {"cell": {"a": 7.593, "b": 7.571, "c": 11.581, "alpha": 71.04, "beta": 83.65, "gamma": 71.12}, "sites": [["Ba", "2i", 0.25, 0.4488, 0.6001], ["Sr", "2i", 0.245, 0.2405, 0.0033], ["Sr", "2i", 0.2459, 0.6575, 0.1912], ["Sr", "2i", 0.2458, 0.8498, 0.8054], ["Sr", "2i", 0.2506, 0.0541, 0.3973], ["Pd", "1a", 0, 0, 0]], "relaxed_in": "r²SCAN", "starting_structure": "a calculated one from the Alexandria database"}, "ground_state": {"method": "r²SCAN", "program": "dft", "energy_above_hull_meV_per_atom": 2, "magnetic_order": "ferromagnetic", "kind_of_order_is_decided_in_this_method": false}, "notes_on_the_results": {"notes": ["The run for the nuclei lost most of the crystal's weak moments, so its values aren't those of the magnetic state.", "The gradients are for atoms at rest. Vzz is the tensor's principal value of largest size, in 10²¹ V/m², and η its asymmetry. C_Q is the size of eQVzz/h, for ¹³⁷Ba, which has spin 3/2 and Q = +236 mb (Stone, IAEA, INDC(NDS)-0833, 2021). A site's number counts its element's sites in the structure's order. None is given as a value, since a gradient at Ba didn't settle.", "The gradient at Ba didn't settle, since its Vzz of about +1.59 changes by 0.92 on a coarser mesh of k-points.", "Vzz at other sites: Sr1 −3.35, Sr2 −3.45, Sr3 −3.51, Sr4 −0.62, Pd −1.75. Vzz at Sr4 and Pd is unsure, since it changes much with the k-points.", "At another element's site that isn't called unsure, a coarser mesh of k-points may change the gradient by up to a quarter, or by 0.04 × 10²¹ V/m² where it is small.", "The remaining notes are on the crystal's structure and ground state.", "The magnetic order is undecided, since a rougher run with opposed spins, which are slight within the atomic spheres, ended near or below parallel spins and wasn't followed up."]}, "run_times": {"this_property": ["r²SCAN single point with electric field gradients, 2 runs (11 atoms, spin-polarised): 14 min (360 k-points) and 35 min (168 k-points) on 16 vCPUs (AMD EPYC)."]}}